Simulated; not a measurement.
{"formula": "HfCu2P2", "space_group": "P-3m1", "property": "band gap", "method": {"name": "HSE06, without phonons or spin–orbit coupling", "program": "dft", "known_error": "In our tests HSE06 closed several narrow gaps, of up to 0.3 eV, and an optical one of 0.75 eV. A zero can also be false where the real crystal has a lower symmetry."}, "structure": {"cell": {"a": 3.782, "c": 6.135}, "sites": [["Hf", "1a", 0, 0, 0], ["Cu", "2d", "1/3", "2/3", 0.3646], ["P", "2d", "1/3", "2/3", 0.7527]], "relaxed_in": "r²SCAN", "starting_structure": "a calculated one from the Materials Project"}, "values": {"band_gap_eV": 0.0}, "ground_state": {"method": "r²SCAN", "program": "dft", "energy_above_hull_meV_per_atom": 0, "band_gap_eV": 0.0, "band_gap_with_spin_orbit_eV": 0.0, "magnetic_order": "none"}, "run_times": {"this_property": ["HSE06 single point with band energies (5 atoms, 240 k-points, bands at 3 k-points): 54 s on 16 vCPUs (AMD EPYC)."]}}